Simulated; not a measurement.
{"formula": "Sr2MnPt3Si4", "space_group": "P-4m2", "property": "electric field gradients and quadrupole couplings", "method": {"name": "r²SCAN", "program": "dft", "known_error": "These runs use the DFT code's usual PAW data, as the ground state did."}, "notes": ["The gradients are for atoms at rest. Vzz is the tensor's principal value of largest size. A coupling is the size of eQVzz/h, for the isotope's tabulated quadrupole moment Q (Stone, IAEA, INDC(NDS)-0833, 2021). A site's number counts its element's sites in the structure's order.", "Spin–orbit coupling is left out, which can move the gradients at and beside Pt. In our tests it moved some heavy elements' by next to nothing, and Bi's in Bi₂Se₃ by over half.", "The gradients are those of the magnetic state, whose order, uneven filling of the orbitals or slight distortion can give a site a gradient or an asymmetry that the structure's symmetry forbids. Where it makes a site's atoms differ, the largest is given. An NQR line leaves out the hyperfine field of that order, which would split it.", "The remaining notes are on the crystal's structure and ground state.", "r²SCAN can give a metal moments that are too large, or that the real one lacks, and can choose the wrong order."], "caution": "Some of these results are doubtful; see the notes after them.", "structure": {"cell": {"a": 4.262, "c": 10.157}, "sites": [["Sr", "2g", 0, 0.5, 0.2536], ["Mn", "1a", 0, 0, 0], ["Pt", "1b", 0.5, 0.5, 0], ["Pt", "2g", 0, 0.5, 0.619], ["Si", "1c", 0.5, 0.5, 0.5], ["Si", "1d", 0, 0, 0.5], ["Si", "2g", 0, 0.5, 0.8695]], "relaxed_in": "r²SCAN", "starting_structure": "a calculated one from the Alexandria database"}, "values": {"sites": {"Sr": {"Vzz_1e21_V_per_m2": 1.98, "asymmetry": 0.3, "isotope": "87Sr", "quadrupole_coupling_size_MHz": 14.6, "highest_NQR_line_MHz": 2.42}, "Mn": {"Vzz_1e21_V_per_m2": 2.02, "asymmetry": 0.0, "isotope": "55Mn", "quadrupole_coupling_size_MHz": 16.1, "highest_NQR_line_MHz": 4.84}, "Pt1": {"Vzz_1e21_V_per_m2": 5.71, "asymmetry": 0.0, "Vzz_axis": "along c"}, "Pt2": {"Vzz_1e21_V_per_m2": -1.53, "asymmetry": 0.4, "Vzz_axis": "along c (towards a neighbouring Si)"}, "Si1": {"Vzz_1e21_V_per_m2": -2.77, "asymmetry": 0.0}, "Si2": {"Vzz_1e21_V_per_m2": -3.28, "asymmetry": 0.0}, "Si3": {"Vzz_1e21_V_per_m2": -2.21, "asymmetry": 0.05}}}, "ground_state": {"method": "r²SCAN", "program": "dft", "energy_above_hull_meV_per_atom": 36, "magnetic_order": "ferromagnetic"}, "notes_on_the_results": {"notes": ["At Pt2, a coarser mesh of k-points changes the gradient by 7%.", "By Löwdin's projections in the DFT code, Pt1's d orbitals hold 8.99 electrons, and dxy + dx²−y² − (dxz + dyz)/2 − dz² is −0.06, with z along the axis of Vzz; Pt2's d orbitals hold 8.95 electrons, and dxy + dx²−y² − (dxz + dyz)/2 − dz² is −0.08, with z along the axis of Vzz. These counts move charge from anions to cations, so they compare only between sites with like neighbours, and to about 0.03 electron. A positive imbalance makes Vzz more positive, but uneven p orbitals, which aren't counted, often outweigh it.", "The gradient at Pt1 and Pt2 is what is left of large parts that cancel.", "At Sr, Mn, Si1, Si2 and Si3, a coarser mesh of k-points may change the gradient by up to a quarter, or by 0.04 × 10²¹ V/m² where it is small.", "We haven't compared a gradient at Pt1 and Pt2 with measurement, so the known error doesn't cover it."]}, "run_times": {"this_property": ["r²SCAN single point with electric field gradients (10 atoms, 2,250 k-points, spin-polarised): 2.8 min on 16 vCPUs (Intel Xeon).", "r²SCAN single point with electric field gradients on a coarser k-mesh as a check (10 atoms, 968 k-points, spin-polarised): 1.7 min on 4 vCPUs (Intel Xeon).", "r²SCAN single point (10 atoms, 512 k-points, spin-polarised): 44 s on 16 vCPUs (AMD EPYC).", "Together these used 63 vCPU-minutes."]}}